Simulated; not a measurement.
{"formula": "SrAuGa2Sn", "space_group": "Imm2", "property": "plasma frequency and Fermi velocity", "method": {"name": "r²SCAN", "program": "The DFT code and BoltzTraP2 26.3.1", "known_error": "In our tests on 28 metals, its plasma frequencies missed the measured ones by 13% in the median and were mostly too high, most of all in the magnets Fe and FeSn, at 1.7 and 2.6 times the measured."}, "notes": ["BoltzTraP2 interpolated the bands from 2155 irreducible k-points. The sums over the Fermi surface are at 300 K, without spin–orbit coupling. The plasma frequency is Drude's, unscreened. All electrons are taken to have one mean free path λ, which isn't calculated. Correlations that make electrons heavier are left out.", "The remaining notes are on the crystal's structure and ground state.", "r²SCAN puts grey tin, the reference for Sn, about 0.1 eV per atom too far below white tin, the metal (against the real difference in Mehl et al., arXiv:2010.07168). So a metal's formation energy can be about 0.1 eV too high for each Sn atom, as our fit to measured intermetallics also finds, with a wide scatter. That changes its energy above the hull only where elemental Sn is a competing phase."], "structure": {"cell": {"a": 4.659, "b": 4.38, "c": 11.347}, "sites": [["Sr", "2a", 0, 0, 0], ["Au", "2a", 0, 0, 0.3825], ["Ga", "2a", 0, 0, 0.6044], ["Ga", "2b", 0, 0.5, 0.2427], ["Sn", "2b", 0, 0.5, 0.7517]], "relaxed_in": "r²SCAN", "starting_structure": "a calculated one from the Alexandria database"}, "values": {"plasma_frequency_eV": 4.69, "rms_fermi_velocity_1e5_m_per_s": 8.22, "resistivity_times_mean_free_path_1e-16_ohm_m2": 19.2, "lowest_plasma_frequency_eV": 4.1, "highest_plasma_frequency_eV": 5.43, "resistivity_times_mean_free_path_along_best_axis_1e-16_ohm_m2": 14.7, "resistivity_times_mean_free_path_along_worst_axis_1e-16_ohm_m2": 24.6}, "ground_state": {"method": "r²SCAN", "program": "dft", "energy_above_hull_meV_per_atom": 14, "magnetic_order": "none"}, "notes_on_the_results": {"notes": ["The plasma frequency is 5.43 eV along b, 4.45 along a and 4.10 along c, with a root mean square of 4.69. On their own k-mesh, these sums have 0.29 states per eV and atom at the Fermi level.", "The resistivity times λ is 14.7 × 10⁻¹⁶ Ω m² along b, 20.8 along a and 24.6 along c, with a harmonic mean of 19.2."]}, "run_times": {"this_property": ["r²SCAN single point with band energies, 5 runs (5 atoms, 432 k-points): from 21 s (bands at 132 k-points) to 46 s (bands at 306 k-points) on 4 vCPUs (AMD EPYC), summing to 3.1 min.", "r²SCAN single point with band energies, 2 runs (5 atoms, 432 k-points): 16 s (bands at 787 k-points) and 44 s (bands at 2,155 k-points) on 16 vCPUs (AMD EPYC).", "BoltzTraP2, band interpolation and Boltzmann transport, 4 runs (5 atoms, 4 bands): from 11 s (132 irreducible k-points) to 37 s (2,155 irreducible k-points) on 4 vCPUs (AMD EPYC), summing to 73 s.", "Together these used 33 vCPU-minutes."]}}